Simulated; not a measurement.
{"formula": "Pr2(HPO3)3·H2O", "space_group": "P2_1/c", "property": "effective masses", "method": {"name": "r²SCAN without spin–orbit coupling or phonons, as the bare bands' conductivity masses, averaged over each edge's carriers at 300 K", "program": "Our DFT code and BoltzTraP2 26.3.1"}, "notes": ["A carrier's mass is the harmonic mean over directions.", "The distance to the next band is the least at one k-point, among the states within 0.1 eV of the edge.", "A density-of-states mass gives the effective density of states at 300 K, and can lie under the conductivity mass where a band isn't parabolic.", "Real 4f levels, which are left out, can lie within the gap, and then take the place of a band edge.", "Values are capped at 50 mₑ. A heavier mass is only rough, and the interpolation's noise can make it far too light.", "Coordinates of k are in the reciprocal axes of the conventional cell.", "The remaining notes are on the crystal's structure and ground state.", "Pr is calculated as trivalent, with its 4f electrons held in the core, so their moment and levels are left out. Its PAW file is pslibrary's, regenerated with an added f projector that was set by agreement with VASP.", "The gap in r²SCAN is usually too narrow, but the 4f levels that are left out, above all Pr's and Tb's, can really lie inside a wide gap, and make the real one narrower still."], "caution": "Some of these results are doubtful; see the notes after them.", "structure": {"cell": {"a": 9.634, "b": 8.048, "c": 13.611, "beta": 113.51}, "sites": [["Pr", "4e", 0.0903, 0.2129, 0.4619], ["Pr", "4e", 0.317, 0.0791, 0.2676], ["H", "4e", 0.1439, 0.7453, 0.3339], ["H", "4e", 0.2784, 0.0713, 0.8298], ["H", "4e", 0.3053, 0.7294, 0.5213], ["H", "4e", 0.3603, 0.0307, 0.7515], ["H", "4e", 0.5026, 0.6077, 0.4794], ["P", "4e", 0.0446, 0.6159, 0.3289], ["P", "4e", 0.2678, 0.6953, 0.1001], ["P", "4e", 0.4447, 0.2489, 0.0542], ["O", "4e", 0.0571, 0.1682, 0.1142], ["O", "4e", 0.0609, 0.0885, 0.2895], ["O", "4e", 0.1398, 0.0362, 0.8797], ["O", "4e", 0.1444, 0.5641, 0.0446], ["O", "4e", 0.1924, 0.6718, 0.6435], ["O", "4e", 0.3362, 0.1894, 0.1052], ["O", "4e", 0.3447, 0.1165, 0.7973], ["O", "4e", 0.3431, 0.1557, 0.4529], ["O", "4e", 0.4115, 0.6185, 0.181], ["O", "4e", 0.4179, 0.6597, 0.8707]], "relaxed_in": "r²SCAN", "starting_structure": "a measured one from the Crystallography Open Database"}, "values": {"electron_mass_mₑ": 9.2, "electron_masses_by_direction_mₑ": {"at 26° from the normal to the bc plane": 4.7, "along b": 11, "at 26° from c": 39}, "electron_density_of_states_mass_mₑ": 8.8, "effective_density_of_conduction_states_at_300_K_per_cm3": 6.5e+20, "conduction_bottom_at": "zone-boundary point k = (0.5, 0, 0)", "distance_to_the_next_conduction_band_eV": 0.0, "hole_mass_mₑ": 26, "hole_masses_by_direction_mₑ": {"at 8° from a": 19, "along b": 20, "at 8° from the normal to the ab plane": "over 50"}, "hole_density_of_states_mass_mₑ": 16, "effective_density_of_valence_states_at_300_K_per_cm3": 1.6e+21, "valence_top_at": "zone-boundary point k = (0.5, 0.5, 0)", "distance_to_the_next_valence_band_eV": 0.0}, "ground_state": {"method": "r²SCAN", "program": "our DFT code", "energy_above_hull_meV_per_atom": 29, "magnetic_order_without_4f_moments": "none"}, "notes_on_the_results": {"notes": ["Holes, whose edge lies at the zone-boundary point k = (0.5, 0.5, 0): 19.1 mₑ at 8° from a, 20.5 along b and 67 at 8° from the normal to the ab plane, with a harmonic mean of 25.9. Their density-of-states mass, with all bands and valleys, is 16.3 mₑ. Two bands meet at the edge."], "on_the_method": {"known_error": "We have no test on bands as narrow as its electrons' and holes', whose masses depend strongly on the functional, and whose real carriers often hop as small polarons."}}, "run_times": {"this_property": ["Our DFT code, r²SCAN single point with band energies, 6 runs (80 atoms, 12 k-points): from 25 s (bands at 2 k-points) to 24 min (bands at 185 k-points) on 16 vCPUs, summing to 59 min.", "BoltzTraP2, band interpolation and Boltzmann transport (80 atoms, 24 bands, 330 irreducible k-points): 8 s on 4 vCPUs (Intel Xeon).", "Together these used 16 vCPU-hours."]}}